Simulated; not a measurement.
{"formula": "Li2CuP2O7", "space_group": "C2/c", "property": "effective masses", "method": {"name": "r²SCAN without spin–orbit coupling or phonons, as the bare bands' conductivity masses, averaged over each edge's carriers at 300 K", "program": "The DFT code and BoltzTraP2 26.3.1", "known_error": "We have no test on magnets or on bands as narrow as its electrons' and holes', whose masses depend strongly on the functional, and whose real carriers often hop as small polarons."}, "notes": ["A carrier's mass is the harmonic mean over directions.", "The distance to the next band is the least at one k-point, among the states within 0.1 eV of the edge.", "The moments are held in their order, which a real crystal may have lost at 300 K. Another order, even of nearly the same energy, can halve or double a heavy mass.", "Values are capped at 50 mₑ. A heavier mass is only rough, and the interpolation's noise can make it far too light.", "Coordinates of k are in the reciprocal axes of the conventional cell.", "The remaining notes are on the crystal's structure and ground state.", "r²SCAN can choose the wrong magnetic order, or give one to a crystal that really has none."], "caution": "Some of these results are doubtful; see the notes after them.", "structure": {"cell": {"a": 15.312, "b": 4.887, "c": 8.625, "beta": 114.77}, "sites": [["Li", "8f", 0.1886, 0.1418, 0.051], ["Cu", "4a", 0, 0, 0], ["P", "8f", 0.1013, 0.3662, 0.3139], ["O", "4e", 0, 0.5301, 0.25], ["O", "8f", 0.0988, 0.153, 0.4419], ["O", "8f", 0.1021, 0.2284, 0.1549], ["O", "8f", 0.1795, 0.4262, 0.8886]], "relaxed_in": "r²SCAN", "starting_structure": "a calculated one from the Materials Project"}, "values": {"electron_mass_mₑ": 49, "electron_masses_by_direction_mₑ": {"at 15° from c": 42, "at 15° from the normal to the bc plane": 50, "along b": "over 50"}, "electron_density_of_states_mass_mₑ": 16, "effective_density_of_conduction_states_at_300_K_per_cm3": 1.6e+21, "conduction_bottom_at": "zone-boundary point k = (1, 0, −0.5)", "distance_to_the_next_conduction_band_of_its_spin_eV": 3.06, "hole_mass_mₑ": 16, "hole_masses_by_direction_mₑ": {"at 20° from c": 11, "at 20° from the normal to the bc plane": 19, "along b": 21}, "hole_density_of_states_mass_mₑ": 13, "effective_density_of_valence_states_at_300_K_per_cm3": 1.2e+21, "valence_top_at": "zone-boundary point k = (0.5, 0.5, 0)", "distance_to_the_next_valence_band_of_its_spin_eV": 0.26}, "ground_state": {"method": "r²SCAN", "program": "dft", "energy_above_hull_meV_per_atom": 0, "magnetic_order": "antiferromagnetic"}, "notes_on_the_results": {"notes": ["Electrons, whose edge lies at the zone-boundary point k = (1, 0, −0.5): 41.7 mₑ at 15° from c, 49.7 at 15° from the normal to the bc plane and 60 along b, with a harmonic mean of 49.4. Their density-of-states mass, with all bands and valleys, is 15.7 mₑ. At the edge's own wavevector, the next band of its spin lies 4.27 eV higher. Among the states within 0.1 eV of the edge, that vertical distance falls to about 3.06 eV.", "The gap of these bands, 2.02 eV, is well under HSE06's, 4.40, but HSE06 can overstate the gaps of such compounds, so either may be the nearer.", "The remaining notes are on the crystal's structure and ground state.", "Learned potentials relaxed some other structures of this formula and put them higher, and DFT didn't calculate them, so one may still be lower.", "Without a U, the gap in r²SCAN of a compound with moments on an open d shell can be several times too narrow."]}, "run_times": {"this_property": ["r²SCAN single point with band energies, 5 runs (24 atoms, 160 k-points, spin-polarised): from 29 s (bands at 1 k-point) to 76 s (bands at 320 k-points) on 16 vCPUs (AMD EPYC), summing to 4.2 min.", "BoltzTraP2, band interpolation and Boltzmann transport (24 atoms, 8 bands, 368 irreducible k-points): 5 s on 4 vCPUs (AMD EPYC).", "Together these used 68 vCPU-minutes."]}}